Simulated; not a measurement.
{"material": "amorphous Al₀.₉P₀.₁O₁.₆ on 4H-SiC", "family": "amorphous insulators on GaN and silicon carbide", "design": {"channel": "4H-SiC", "host": "Al", "guest": "P", "share": 0.1, "nitrogen": 0}, "what": "one periodic stack of amorphous Al₀.₉P₀.₁O₁.₆ and 4H-SiC(0001), with two interfaces", "formula": "Al40C120H24O82P4Si120", "method": "Quenched from the melt with the learned potential PET-MAD, and partly relaxed in r²SCAN with the channel's inner planes held. The barriers use this stack's line-up, HSE06 edges for the channel, and dielectric-dependent PBE0 edges for the vibrating glass. The channel is two mirrored halves, whose backs are capped with hydrogen and face each other across a gap.", "check_against_measurements": {"summary": "Barriers for holes were compared with 18 photoemission values from three groups, mostly of simple oxides on GaN. A change of insulator within one group's values was 0.63 eV off, against 1.03 eV for predicting no change, but among the metal oxides alone it was hardly better than predicting no change. Barriers for electrons failed the same check (1.6 eV off, no better than no change), and oxynitrides, the interface's own dipole and the other properties are unchecked.", "properties": {"barrier for holes": {"bar": "missed, with an error in a change of 0.63 eV, where 0.5 was allowed and predicting no change gives 1.03", "least_change_taken_as_resolved": "0.65 eV"}}, "failed": {"barrier for electrons": "an error in a change of 1.63 eV, against a bar of 0.50 and 1.60 for predicting no change"}}, "known_limit": "Against 12 measured cases on GaN and SiC, ten of this method's conduction edges were within about 0.8 eV, as often high as low. MgO's was about 3 eV too low, and that of an oxide of Al and Ti 1.5 eV too high. So a change in the barrier for electrons between insulators was no better than predicting none.", "caveats": ["By our own rule, a cell is partly crystallised if its cations' strongest Bragg peak is over half a perfect crystal's. Glassy ones have 0.15 to 0.4 of it, and some lie between.", "The hybrid's gaps of these glasses can miss those of real films by about 2 eV either way. Silica's is 9.9 eV against a measured 8.9 (Afanas'ev and Stesmans, 2000), and MgO's barriers on GaN are 2.3 eV for holes and 0.1 for electrons, against a measured 1.2 and 2.8 (Supardan and colleagues, 2019)."], "against_photoemission": "This very pair wasn't compared. In the check's Al₂O₃ on 4H-SiC, the insulator's conduction edge over the channel's valence edge is 0.82 eV below one group's measured value, and the barrier for holes is 0.71 eV above one group's measured value. This design may miss by another amount.", "quench_ps": 13.8, "partly_crystallised": false, "strongest_bragg_peak_of_the_cations": 0.215, "barriers_ev": {"electrons": 1.946, "holes": 2.498}, "r2scan_gap_at_one_k_point_ev": 3.045, "largest_force_left_ev_angstrom": 0.067, "structure_from_learned_potential": {"lattice_angstrom": [[9.228, 5.328, 0.0], [-9.228, 5.328, 0.0], [0.0, 0.0, 45.148]], "sites_fractional": [["Si", 0.0016, 0.5021, 0.609], ["Si", 0.1657, 0.8362, 0.6106], ["Si", 0.9965, 0.0023, 0.6043], ["Si", 0.166, 0.3366, 0.6047], ["Si", 0.3343, 0.6662, 0.6055], ["Si", 0.3298, 0.1676, 0.6054], ["Si", 0.5034, 0.5036, 0.6064], ["Si", 0.6643, 0.8372, 0.6064], ["Si", 0.4961, 0.999, 0.6058], ["Si", 0.6522, 0.3217, 0.6089], ["Si", 0.8325, 0.6739, 0.6082], ["Si", 0.8293, 0.1758, 0.6093], ["C", 0.1667, 0.6697, 0.5944], ["C", 0.3306, 0.0006, 0.5934], ["C", 0.1639, 0.1683, 0.5919], ["C", 0.3344, 0.5008, 0.5923], ["C", 0.4982, 0.8344, 0.5925], ["C", 0.4975, 0.3345, 0.5929], ["C", 0.6667, 0.6711, 0.5928], ["C", 0.8301, 0.0054, 0.5936], ["C", 0.6622, 0.1655, 0.5928], ["C", 0.8276, 0.498, 0.5971], ["C", 0.0007, 0.8355, 0.5933], ["C", 0.9987, 0.3358, 0.5933], ["Si", 0.1664, 0.6675, 0.5519], ["Si", 0.3324, 0.9995, 0.5514], ["Si", 0.1662, 0.1668, 0.5504], ["Si", 0.3335, 0.5001, 0.5506], ["Si", 0.4999, 0.8336, 0.5507], ["Si", 0.5002, 0.3336, 0.5511], ["Si", 0.667, 0.6675, 0.5512], ["Si", 0.8324, 0.0012, 0.5513], ["Si", 0.6661, 0.1667, 0.5513], ["Si", 0.8319, 0.4993, 0.5527], ["Si", 0.0005, 0.8333, 0.5514], ["Si", 0.9993, 0.3336, 0.5514], ["C", 0.1667, 0.5, 0.5374], ["C", 0.3333, 0.8333, 0.5374], ["C", 0.1667, 1.0, 0.5374], ["C", 0.3333, 0.3333, 0.5374], ["C", 0.5, 0.6667, 0.5374], ["C", 0.5, 0.1667, 0.5374], ["C", 0.6667, 0.5, 0.5374], ["C", 0.8333, 0.8333, 0.5374], ["C", 0.6667, 1.0, 0.5374], ["C", 0.8333, 0.3333, 0.5374], ["C", 0.0, 0.6667, 0.5374], ["C", 0.0, 0.1667, 0.5374], ["Si", 0.1667, 0.5, 0.4955], ["Si", 0.3333, 0.8333, 0.4955], ["Si", 0.1667, 1.0, 0.4955], ["Si", 0.3333, 0.3333, 0.4955], ["Si", 0.5, 0.6667, 0.4955], ["Si", 0.5, 0.1667, 0.4955], ["Si", 0.6667, 0.5, 0.4955], ["Si", 0.8333, 0.8333, 0.4955], ["Si", 0.6667, 1.0, 0.4955], ["Si", 0.8333, 0.3333, 0.4955], ["Si", 0.0, 0.6667, 0.4955], ["Si", 0.0, 0.1667, 0.4955], ["C", 0.1667, 0.6667, 0.4815], ["C", 0.3333, 0.0, 0.4815], ["C", 0.1667, 0.1667, 0.4815], ["C", 0.3333, 0.5, 0.4815], ["C", 0.5, 0.8333, 0.4815], ["C", 0.5, 0.3333, 0.4815], ["C", 0.6667, 0.6667, 0.4815], ["C", 0.8333, 0.0, 0.4815], ["C", 0.6667, 0.1667, 0.4815], ["C", 0.8333, 0.5, 0.4815], ["C", 0.0, 0.8333, 0.4815], ["C", 0.0, 0.3333, 0.4815], ["Si", 0.1667, 0.6667, 0.4397], ["Si", 0.3333, 0.0, 0.4397], ["Si", 0.1667, 0.1667, 0.4397], ["Si", 0.3333, 0.5, 0.4397], ["Si", 0.5, 0.8333, 0.4397], ["Si", 0.5, 0.3333, 0.4397], ["Si", 0.6667, 0.6667, 0.4397], ["Si", 0.8333, 0.0, 0.4397], ["Si", 0.6667, 0.1667, 0.4397], ["Si", 0.8333, 0.5, 0.4397], ["Si", 0.0, 0.8333, 0.4397], ["Si", 0.0, 0.3333, 0.4397], ["C", 1.0, 0.5, 0.4259], ["C", 0.1667, 0.8333, 0.4259], ["C", 0.0, 0.0, 0.4259], ["C", 0.1667, 0.3333, 0.4259], ["C", 0.3333, 0.6667, 0.4259], ["C", 0.3333, 0.1667, 0.4259], ["C", 0.5, 0.5, 0.4259], ["C", 0.6667, 0.8333, 0.4259], ["C", 0.5, 1.0, 0.4259], ["C", 0.6667, 0.3333, 0.4259], ["C", 0.8333, 0.6667, 0.4259], ["C", 0.8333, 0.1667, 0.4259], ["Si", 1.0, 0.5, 0.3839], ["Si", 0.1667, 0.8333, 0.3839], ["Si", 0.0, 0.0, 0.3839], ["Si", 0.1667, 0.3333, 0.3839], ["Si", 0.3333, 0.6667, 0.3839], ["Si", 0.3333, 0.1667, 0.3839], ["Si", 0.5, 0.5, 0.3839], ["Si", 0.6667, 0.8333, 0.3839], ["Si", 0.5, 1.0, 0.3839], ["Si", 0.6667, 0.3333, 0.3839], ["Si", 0.8333, 0.6667, 0.3839], ["Si", 0.8333, 0.1667, 0.3839], ["C", 0.1667, 0.6667, 0.3699], ["C", 0.3333, 0.0, 0.3699], ["C", 0.1667, 0.1667, 0.3699], ["C", 0.3333, 0.5, 0.3699], ["C", 0.5, 0.8333, 0.3699], ["C", 0.5, 0.3333, 0.3699], ["C", 0.6667, 0.6667, 0.3699], ["C", 0.8333, 0.0, 0.3699], ["C", 0.6667, 0.1667, 0.3699], ["C", 0.8333, 0.5, 0.3699], ["C", 0.0, 0.8333, 0.3699], ["C", 0.0, 0.3333, 0.3699], ["H", 0.1667, 0.6667, 0.3462], ["H", 0.3333, 0.0, 0.3462], ["H", 0.1667, 0.1667, 0.3462], ["H", 0.3333, 0.5, 0.3462], ["H", 0.5, 0.8333, 0.3462], ["H", 0.5, 0.3333, 0.3462], ["H", 0.6667, 0.6667, 0.3462], ["H", 0.8333, 0.0, 0.3462], ["H", 0.6667, 0.1667, 0.3462], ["H", 0.8333, 0.5, 0.3462], ["H", 0.0, 0.8333, 0.3462], ["H", 0.0, 0.3333, 0.3462], ["Si", 0.9952, 0.5001, 0.0002], ["Si", 0.1625, 0.8343, 0.9982], ["Si", 0.0032, 0.0049, 0.9993], ["Si", 0.1665, 0.337, 0.9999], ["Si", 0.3313, 0.6705, 0.9998], ["Si", 0.333, 0.1687, 0.0025], ["Si", 0.5, 0.5045, 0.0001], ["Si", 0.6691, 0.8336, 0.9997], ["Si", 0.503, 0.0042, 0.0004], ["Si", 0.6689, 0.3373, 0.0013], ["Si", 0.8334, 0.6715, 0.0001], ["Si", 0.831, 0.1689, 0.9993], ["C", 0.1645, 0.6686, 0.013], ["C", 0.3334, 0.9996, 0.0133], ["C", 0.1677, 0.1707, 0.0144], ["C", 0.3328, 0.5043, 0.0135], ["C", 0.5016, 0.8361, 0.0127], ["C", 0.5002, 0.3365, 0.014], ["C", 0.6662, 0.6693, 0.0146], ["C", 0.8337, 0.0027, 0.0126], ["C", 0.667, 0.1687, 0.0148], ["C", 0.8321, 0.504, 0.0145], ["C", 0.0005, 0.8372, 0.0137], ["C", 0.9979, 0.3334, 0.0136], ["Si", 0.166, 0.667, 0.0554], ["Si", 0.3332, 0.9994, 0.0557], ["Si", 0.1666, 0.1673, 0.0561], ["Si", 0.3331, 0.5009, 0.0556], ["Si", 0.5004, 0.8337, 0.0556], ["Si", 0.5003, 0.3343, 0.056], ["Si", 0.6667, 0.6674, 0.056], ["Si", 0.8335, 0.0004, 0.0553], ["Si", 0.667, 0.1669, 0.0562], ["Si", 0.8331, 0.5009, 0.056], ["Si", 0.0002, 0.834, 0.0555], ["Si", 0.9993, 0.3329, 0.0556], ["C", 0.1667, 0.5, 0.0696], ["C", 0.3333, 0.8333, 0.0696], ["C", 0.1667, 1.0, 0.0696], ["C", 0.3333, 0.3333, 0.0696], ["C", 0.5, 0.6667, 0.0696], ["C", 0.5, 0.1667, 0.0696], ["C", 0.6667, 0.5, 0.0696], ["C", 0.8333, 0.8333, 0.0696], ["C", 0.6667, 1.0, 0.0696], ["C", 0.8333, 0.3333, 0.0696], ["C", 0.0, 0.6667, 0.0696], ["C", 0.0, 0.1667, 0.0696], ["Si", 0.1667, 0.5, 0.1115], ["Si", 0.3333, 0.8333, 0.1115], ["Si", 0.1667, 1.0, 0.1115], ["Si", 0.3333, 0.3333, 0.1115], ["Si", 0.5, 0.6667, 0.1115], ["Si", 0.5, 0.1667, 0.1115], ["Si", 0.6667, 0.5, 0.1115], ["Si", 0.8333, 0.8333, 0.1115], ["Si", 0.6667, 1.0, 0.1115], ["Si", 0.8333, 0.3333, 0.1115], ["Si", 0.0, 0.6667, 0.1115], ["Si", 0.0, 0.1667, 0.1115], ["C", 0.1667, 0.6667, 0.1255], ["C", 0.3333, 0.0, 0.1255], ["C", 0.1667, 0.1667, 0.1255], ["C", 0.3333, 0.5, 0.1255], ["C", 0.5, 0.8333, 0.1255], ["C", 0.5, 0.3333, 0.1255], ["C", 0.6667, 0.6667, 0.1255], ["C", 0.8333, 0.0, 0.1255], ["C", 0.6667, 0.1667, 0.1255], ["C", 0.8333, 0.5, 0.1255], ["C", 0.0, 0.8333, 0.1255], ["C", 0.0, 0.3333, 0.1255], ["Si", 0.1667, 0.6667, 0.1673], ["Si", 0.3333, 0.0, 0.1673], ["Si", 0.1667, 0.1667, 0.1673], ["Si", 0.3333, 0.5, 0.1673], ["Si", 0.5, 0.8333, 0.1673], ["Si", 0.5, 0.3333, 0.1673], ["Si", 0.6667, 0.6667, 0.1673], ["Si", 0.8333, 0.0, 0.1673], ["Si", 0.6667, 0.1667, 0.1673], ["Si", 0.8333, 0.5, 0.1673], ["Si", 0.0, 0.8333, 0.1673], ["Si", 0.0, 0.3333, 0.1673], ["C", 1.0, 0.5, 0.1811], ["C", 0.1667, 0.8333, 0.1811], ["C", 0.0, 0.0, 0.1811], ["C", 0.1667, 0.3333, 0.1811], ["C", 0.3333, 0.6667, 0.1811], ["C", 0.3333, 0.1667, 0.1811], ["C", 0.5, 0.5, 0.1811], ["C", 0.6667, 0.8333, 0.1811], ["C", 0.5, 1.0, 0.1811], ["C", 0.6667, 0.3333, 0.1811], ["C", 0.8333, 0.6667, 0.1811], ["C", 0.8333, 0.1667, 0.1811], ["Si", 1.0, 0.5, 0.2231], ["Si", 0.1667, 0.8333, 0.2231], ["Si", 0.0, 0.0, 0.2231], ["Si", 0.1667, 0.3333, 0.2231], ["Si", 0.3333, 0.6667, 0.2231], ["Si", 0.3333, 0.1667, 0.2231], ["Si", 0.5, 0.5, 0.2231], ["Si", 0.6667, 0.8333, 0.2231], ["Si", 0.5, 1.0, 0.2231], ["Si", 0.6667, 0.3333, 0.2231], ["Si", 0.8333, 0.6667, 0.2231], ["Si", 0.8333, 0.1667, 0.2231], ["C", 0.1667, 0.6667, 0.237], ["C", 0.3333, 0.0, 0.237], ["C", 0.1667, 0.1667, 0.237], ["C", 0.3333, 0.5, 0.237], ["C", 0.5, 0.8333, 0.237], ["C", 0.5, 0.3333, 0.237], ["C", 0.6667, 0.6667, 0.237], ["C", 0.8333, 0.0, 0.237], ["C", 0.6667, 0.1667, 0.237], ["C", 0.8333, 0.5, 0.237], ["C", 0.0, 0.8333, 0.237], ["C", 0.0, 0.3333, 0.237], ["H", 0.1667, 0.6667, 0.2607], ["H", 0.3333, 0.0, 0.2607], ["H", 0.1667, 0.1667, 0.2607], ["H", 0.3333, 0.5, 0.2607], ["H", 0.5, 0.8333, 0.2607], ["H", 0.5, 0.3333, 0.2607], ["H", 0.6667, 0.6667, 0.2607], ["H", 0.8333, 0.0, 0.2607], ["H", 0.6667, 0.1667, 0.2607], ["H", 0.8333, 0.5, 0.2607], ["H", 0.0, 0.8333, 0.2607], ["H", 0.0, 0.3333, 0.2607], ["Al", 0.768, 0.291, 0.6733], ["O", 0.9742, 0.6786, 0.9026], ["Al", 0.232, 0.0462, 0.8226], ["O", 0.9037, 0.7789, 0.7897], ["Al", 0.8378, 0.8627, 0.66], ["O", 0.2984, 0.6687, 0.7475], ["O", 0.5275, 0.3122, 0.7064], ["Al", 0.1652, 0.2081, 0.7615], ["O", 0.5201, 0.0216, 0.9625], ["O", 0.1849, 0.8364, 0.734], ["O", 0.6191, 0.1326, 0.6917], ["O", 0.3216, 0.8993, 0.7899], ["Al", 0.9752, 0.5075, 0.8945], ["Al", 0.869, 0.3391, 0.9414], ["Al", 0.9114, 0.3229, 0.7393], ["Al", 0.5029, 0.1775, 0.9493], ["Al", 0.6313, 0.3815, 0.9002], ["O", 0.1358, 0.4946, 0.8084], ["Al", 0.9913, 0.9941, 0.7106], ["O", 0.7531, 0.0085, 0.856], ["O", 0.317, 0.0568, 0.6912], ["O", 0.1029, 0.8803, 0.8345], ["P", 0.4904, 0.5111, 0.7894], ["O", 0.3806, 0.3921, 0.6862], ["O", 0.6717, 0.8314, 0.9622], ["O", 0.2319, 0.7304, 0.9155], ["O", 0.4848, 0.9813, 0.6429], ["P", 0.9973, 0.4591, 0.8253], ["O", 0.0233, 0.0237, 0.9638], ["O", 0.5084, 0.7389, 0.6943], ["O", 0.8231, 0.6786, 0.9645], ["O", 0.0203, 0.0289, 0.748], ["Al", 0.5702, 0.3261, 0.7446], ["O", 0.7084, 0.8123, 0.7488], ["Al", 0.3288, 0.2268, 0.707], ["O", 0.5056, 0.5078, 0.6429], ["O", 0.8207, 0.2034, 0.6442], ["O", 0.8176, 0.9371, 0.6941], ["Al", 0.973, 0.966, 0.7851], ["O", 0.3347, 0.8183, 0.6877], ["Al", 0.4784, 0.8288, 0.6628], ["O", 0.1579, 0.9862, 0.9129], ["O", 0.7711, 0.0522, 0.9105], ["Al", 0.1617, 0.1146, 0.8855], ["O", 0.0368, 0.6416, 0.6976], ["O", 0.5101, 0.5183, 0.9643], ["O", 0.7628, 0.4661, 0.6777], ["O", 0.9731, 0.485, 0.965], ["O", 0.6011, 0.3778, 0.8635], ["O", 0.0292, 0.3976, 0.9167], ["Al", 0.6286, 0.1263, 0.732], ["Al", 0.0544, 0.4989, 0.6812], ["O", 0.2717, 0.1721, 0.8547], ["Al", 0.0296, 0.663, 0.7386], ["O", 0.1574, 0.8393, 0.9624], ["O", 0.1472, 0.1079, 0.7963], ["O", 0.6038, 0.2708, 0.6445], ["Al", 0.9483, 0.7217, 0.8243], ["Al", 0.7894, 0.1005, 0.8214], ["O", 0.5277, 0.9322, 0.7443], ["O", 0.74, 0.3286, 0.7398], ["O", 0.9956, 0.0175, 0.6417], ["O", 0.8418, 0.0094, 0.7953], ["Al", 0.7485, 0.6799, 0.7662], ["Al", 0.6536, 0.9718, 0.9415], ["P", 0.8238, 0.9953, 0.8845], ["O", 0.939, 0.5546, 0.8133], ["O", 0.9946, 0.849, 0.6909], ["Al", 0.3359, 0.8528, 0.7544], ["O", 0.1708, 0.3371, 0.9642], ["Al", 0.482, 0.0618, 0.7929], ["O", 0.0167, 0.5011, 0.6443], ["Al", 0.1829, 0.3878, 0.9271], ["Al", 0.5801, 0.4573, 0.6791], ["O", 0.5896, 0.4829, 0.7646], ["Al", 0.6967, 0.9695, 0.7669], ["Al", 0.4566, 0.2914, 0.8417], ["O", 0.3141, 0.1645, 0.6416], ["O", 0.3257, 0.2502, 0.7449], ["Al", 0.122, 0.8095, 0.9244], ["O", 0.8345, 0.7109, 0.6433], ["O", 0.2261, 0.5238, 0.6897], ["O", 0.8194, 0.6739, 0.8507], ["O", 0.3382, 0.162, 0.9651], ["O", 0.8107, 0.1655, 0.9619], ["O", 0.3294, 0.5612, 0.9173], ["O", 0.495, 0.2196, 0.9143], ["Al", 0.6715, 0.7832, 0.711], ["O", 0.8877, 0.2935, 0.8227], ["O", 0.6336, 0.042, 0.7992], ["Al", 0.1835, 0.8569, 0.6878], ["O", 0.1668, 0.8421, 0.646], ["O", 0.3527, 0.4919, 0.7757], ["O", 0.8597, 0.6552, 0.7371], ["O", 0.6102, 0.6636, 0.7961], ["O", 0.3631, 0.6613, 0.6418], ["O", 0.9227, 0.3402, 0.6981], ["Al", 0.1607, 0.167, 0.6565], ["Al", 0.8178, 0.6933, 0.8872], ["O", 0.6637, 0.3201, 0.965], ["O", 0.3297, 0.6865, 0.9632], ["O", 0.7915, 0.1261, 0.7438], ["O", 0.5038, 0.148, 0.7582], ["O", 0.4497, 0.4037, 0.8143], ["O", 0.6879, 0.6421, 0.6945], ["O", 0.2069, 0.2435, 0.9148], ["O", 0.0848, 0.3176, 0.7557], ["O", 0.0286, 0.4946, 0.8588], ["O", 0.6654, 0.8485, 0.6435], ["Al", 0.183, 0.5017, 0.7696], ["O", 0.4986, 0.8311, 0.9215], ["Al", 0.3361, 0.6824, 0.7099], ["Al", 0.3347, 0.4917, 0.6624], ["Al", 0.4729, 0.1147, 0.6685], ["O", 0.4282, 0.1415, 0.8198], ["O", 0.6746, 0.5685, 0.9114], ["P", 0.3498, 0.7049, 0.9288], ["Al", 0.179, 0.1118, 0.9426], ["Al", 0.6662, 0.644, 0.9459], ["O", 0.1341, 0.1516, 0.6944], ["Al", 0.8608, 0.6424, 0.6949], ["O", 0.987, 0.0846, 0.8789], ["O", 0.1841, 0.3361, 0.6419], ["O", 0.7981, 0.3873, 0.9098], ["O", 0.0246, 0.5101, 0.7535], ["O", 0.7896, 0.8429, 0.8946]]}, "structure_after_r2scan": {"lattice_angstrom": [[9.228, 5.328, 0.0], [-9.228, 5.328, 0.0], [0.0, 0.0, 45.148]], "sites_fractional": [["Si", 0.0035, 0.4977, 0.6095], ["Si", 0.1659, 0.8298, 0.6096], ["Si", 0.9969, 0.9994, 0.6039], ["Si", 0.1664, 0.3328, 0.6049], ["Si", 0.3345, 0.6614, 0.6058], ["Si", 0.3274, 0.1622, 0.6057], ["Si", 0.5034, 0.4995, 0.606], ["Si", 0.6627, 0.8337, 0.6054], ["Si", 0.4951, 0.9948, 0.6064], ["Si", 0.6502, 0.3181, 0.6097], ["Si", 0.8324, 0.6705, 0.6082], ["Si", 0.8292, 0.1713, 0.6087], ["C", 0.1669, 0.6646, 0.594], ["C", 0.3307, 0.9969, 0.5934], ["C", 0.1629, 0.1651, 0.5916], ["C", 0.334, 0.4968, 0.5921], ["C", 0.4969, 0.8311, 0.5923], ["C", 0.4961, 0.3301, 0.5928], ["C", 0.6664, 0.6678, 0.5925], ["C", 0.8299, 0.0018, 0.5932], ["C", 0.6613, 0.1625, 0.5933], ["C", 0.8281, 0.495, 0.5979], ["C", 0.0008, 0.8325, 0.5932], ["C", 0.9987, 0.3319, 0.5933], ["Si", 0.1666, 0.6664, 0.5519], ["Si", 0.3327, 0.999, 0.5515], ["Si", 0.166, 0.1664, 0.5504], ["Si", 0.3333, 0.4994, 0.5507], ["Si", 0.4993, 0.8331, 0.5508], ["Si", 0.4998, 0.3326, 0.5512], ["Si", 0.6668, 0.6669, 0.551], ["Si", 0.8325, 0.0008, 0.5512], ["Si", 0.6656, 0.1663, 0.5516], ["Si", 0.832, 0.4986, 0.553], ["Si", 0.0006, 0.8328, 0.5514], ["Si", 0.9995, 0.333, 0.5515], ["C", 0.1667, 0.5, 0.5374], ["C", 0.3333, 0.8333, 0.5374], ["C", 0.1667, 1.0, 0.5374], ["C", 0.3333, 0.3333, 0.5374], ["C", 0.5, 0.6667, 0.5374], ["C", 0.5, 0.1667, 0.5374], ["C", 0.6667, 0.5, 0.5374], ["C", 0.8333, 0.8333, 0.5374], ["C", 0.6667, 1.0, 0.5374], ["C", 0.8333, 0.3333, 0.5374], ["C", 0.0, 0.6667, 0.5374], ["C", 0.0, 0.1667, 0.5374], ["Si", 0.1667, 0.5, 0.4955], ["Si", 0.3333, 0.8333, 0.4955], ["Si", 0.1667, 1.0, 0.4955], ["Si", 0.3333, 0.3333, 0.4955], ["Si", 0.5, 0.6667, 0.4955], ["Si", 0.5, 0.1667, 0.4955], ["Si", 0.6667, 0.5, 0.4955], ["Si", 0.8333, 0.8333, 0.4955], ["Si", 0.6667, 1.0, 0.4955], ["Si", 0.8333, 0.3333, 0.4955], ["Si", 0.0, 0.6667, 0.4955], ["Si", 0.0, 0.1667, 0.4955], ["C", 0.1667, 0.6667, 0.4815], ["C", 0.3333, 0.0, 0.4815], ["C", 0.1667, 0.1667, 0.4815], ["C", 0.3333, 0.5, 0.4815], ["C", 0.5, 0.8333, 0.4815], ["C", 0.5, 0.3333, 0.4815], ["C", 0.6667, 0.6667, 0.4815], ["C", 0.8333, 0.0, 0.4815], ["C", 0.6667, 0.1667, 0.4815], ["C", 0.8333, 0.5, 0.4815], ["C", 0.0, 0.8333, 0.4815], ["C", 0.0, 0.3333, 0.4815], ["Si", 0.1667, 0.6667, 0.4397], ["Si", 0.3333, 0.0, 0.4397], ["Si", 0.1667, 0.1667, 0.4397], ["Si", 0.3333, 0.5, 0.4397], ["Si", 0.5, 0.8333, 0.4397], ["Si", 0.5, 0.3333, 0.4397], ["Si", 0.6667, 0.6667, 0.4397], ["Si", 0.8333, 0.0, 0.4397], ["Si", 0.6667, 0.1667, 0.4397], ["Si", 0.8333, 0.5, 0.4397], ["Si", 0.0, 0.8333, 0.4397], ["Si", 0.0, 0.3333, 0.4397], ["C", 1.0, 0.5, 0.4259], ["C", 0.1667, 0.8333, 0.4259], ["C", 0.0, 0.0, 0.4259], ["C", 0.1667, 0.3333, 0.4259], ["C", 0.3333, 0.6667, 0.4259], ["C", 0.3333, 0.1667, 0.4259], ["C", 0.5, 0.5, 0.4259], ["C", 0.6667, 0.8333, 0.4259], ["C", 0.5, 1.0, 0.4259], ["C", 0.6667, 0.3333, 0.4259], ["C", 0.8333, 0.6667, 0.4259], ["C", 0.8333, 0.1667, 0.4259], ["Si", 1.0, 0.5, 0.3839], ["Si", 0.1667, 0.8333, 0.3839], ["Si", 0.0, 0.0, 0.3839], ["Si", 0.1667, 0.3333, 0.3839], ["Si", 0.3333, 0.6667, 0.3839], ["Si", 0.3333, 0.1667, 0.3839], ["Si", 0.5, 0.5, 0.3839], ["Si", 0.6667, 0.8333, 0.3839], ["Si", 0.5, 1.0, 0.3839], ["Si", 0.6667, 0.3333, 0.3839], ["Si", 0.8333, 0.6667, 0.3839], ["Si", 0.8333, 0.1667, 0.3839], ["C", 0.1667, 0.6667, 0.3699], ["C", 0.3333, 0.0, 0.3699], ["C", 0.1667, 0.1667, 0.3699], ["C", 0.3333, 0.5, 0.3699], ["C", 0.5, 0.8333, 0.3699], ["C", 0.5, 0.3333, 0.3699], ["C", 0.6667, 0.6667, 0.3699], ["C", 0.8333, 0.0, 0.3699], ["C", 0.6667, 0.1667, 0.3699], ["C", 0.8333, 0.5, 0.3699], ["C", 0.0, 0.8333, 0.3699], ["C", 0.0, 0.3333, 0.3699], ["H", 0.1667, 0.6667, 0.3462], ["H", 0.3333, 0.0, 0.3462], ["H", 0.1667, 0.1667, 0.3462], ["H", 0.3333, 0.5, 0.3462], ["H", 0.5, 0.8333, 0.3462], ["H", 0.5, 0.3333, 0.3462], ["H", 0.6667, 0.6667, 0.3462], ["H", 0.8333, 0.0, 0.3462], ["H", 0.6667, 0.1667, 0.3462], ["H", 0.8333, 0.5, 0.3462], ["H", 0.0, 0.8333, 0.3462], ["H", 0.0, 0.3333, 0.3462], ["Si", 0.9972, 0.4968, 0.9995], ["Si", 0.1646, 0.8316, 0.9983], ["Si", 0.004, 0.0034, 0.9994], ["Si", 0.1704, 0.3363, 0.9997], ["Si", 0.3364, 0.6709, 0.9998], ["Si", 0.3349, 0.1666, 0.0024], ["Si", 0.5021, 0.5025, 0.9998], ["Si", 0.6715, 0.8361, 0.0003], ["Si", 0.5048, 0.0023, 0.0005], ["Si", 0.6682, 0.338, 0.0019], ["Si", 0.8341, 0.6683, 0.9998], ["Si", 0.8344, 0.1675, 0.9993], ["C", 0.1664, 0.666, 0.0126], ["C", 0.3344, 0.998, 0.0135], ["C", 0.1699, 0.1695, 0.0142], ["C", 0.3359, 0.504, 0.0132], ["C", 0.5026, 0.8357, 0.0137], ["C", 0.5002, 0.3345, 0.0148], ["C", 0.6679, 0.6686, 0.0141], ["C", 0.8374, 0.0038, 0.0136], ["C", 0.6696, 0.17, 0.0139], ["C", 0.8347, 0.5021, 0.0144], ["C", 0.0011, 0.8348, 0.0132], ["C", 0.0012, 0.3323, 0.0134], ["Si", 0.1663, 0.6664, 0.0551], ["Si", 0.3332, 0.9988, 0.0557], ["Si", 0.1669, 0.1671, 0.0559], ["Si", 0.3339, 0.5009, 0.0554], ["Si", 0.5002, 0.8336, 0.0557], ["Si", 0.4999, 0.3338, 0.0563], ["Si", 0.6668, 0.6671, 0.0556], ["Si", 0.8345, 0.001, 0.0555], ["Si", 0.6675, 0.1674, 0.0559], ["Si", 0.8336, 0.5004, 0.0559], ["Si", 0.9999, 0.8333, 0.0552], ["Si", 0.9999, 0.3326, 0.0554], ["C", 0.1667, 0.5, 0.0696], ["C", 0.3333, 0.8333, 0.0696], ["C", 0.1667, 1.0, 0.0696], ["C", 0.3333, 0.3333, 0.0696], ["C", 0.5, 0.6667, 0.0696], ["C", 0.5, 0.1667, 0.0696], ["C", 0.6667, 0.5, 0.0696], ["C", 0.8333, 0.8333, 0.0696], ["C", 0.6667, 1.0, 0.0696], ["C", 0.8333, 0.3333, 0.0696], ["C", 0.0, 0.6667, 0.0696], ["C", 0.0, 0.1667, 0.0696], ["Si", 0.1667, 0.5, 0.1115], ["Si", 0.3333, 0.8333, 0.1115], ["Si", 0.1667, 1.0, 0.1115], ["Si", 0.3333, 0.3333, 0.1115], ["Si", 0.5, 0.6667, 0.1115], ["Si", 0.5, 0.1667, 0.1115], ["Si", 0.6667, 0.5, 0.1115], ["Si", 0.8333, 0.8333, 0.1115], ["Si", 0.6667, 1.0, 0.1115], ["Si", 0.8333, 0.3333, 0.1115], ["Si", 0.0, 0.6667, 0.1115], ["Si", 0.0, 0.1667, 0.1115], ["C", 0.1667, 0.6667, 0.1255], ["C", 0.3333, 0.0, 0.1255], ["C", 0.1667, 0.1667, 0.1255], ["C", 0.3333, 0.5, 0.1255], ["C", 0.5, 0.8333, 0.1255], ["C", 0.5, 0.3333, 0.1255], ["C", 0.6667, 0.6667, 0.1255], ["C", 0.8333, 0.0, 0.1255], ["C", 0.6667, 0.1667, 0.1255], ["C", 0.8333, 0.5, 0.1255], ["C", 0.0, 0.8333, 0.1255], ["C", 0.0, 0.3333, 0.1255], ["Si", 0.1667, 0.6667, 0.1673], ["Si", 0.3333, 0.0, 0.1673], ["Si", 0.1667, 0.1667, 0.1673], ["Si", 0.3333, 0.5, 0.1673], ["Si", 0.5, 0.8333, 0.1673], ["Si", 0.5, 0.3333, 0.1673], ["Si", 0.6667, 0.6667, 0.1673], ["Si", 0.8333, 0.0, 0.1673], ["Si", 0.6667, 0.1667, 0.1673], ["Si", 0.8333, 0.5, 0.1673], ["Si", 0.0, 0.8333, 0.1673], ["Si", 0.0, 0.3333, 0.1673], ["C", 1.0, 0.5, 0.1811], ["C", 0.1667, 0.8333, 0.1811], ["C", 0.0, 0.0, 0.1811], ["C", 0.1667, 0.3333, 0.1811], ["C", 0.3333, 0.6667, 0.1811], ["C", 0.3333, 0.1667, 0.1811], ["C", 0.5, 0.5, 0.1811], ["C", 0.6667, 0.8333, 0.1811], ["C", 0.5, 1.0, 0.1811], ["C", 0.6667, 0.3333, 0.1811], ["C", 0.8333, 0.6667, 0.1811], ["C", 0.8333, 0.1667, 0.1811], ["Si", 1.0, 0.5, 0.2231], ["Si", 0.1667, 0.8333, 0.2231], ["Si", 0.0, 0.0, 0.2231], ["Si", 0.1667, 0.3333, 0.2231], ["Si", 0.3333, 0.6667, 0.2231], ["Si", 0.3333, 0.1667, 0.2231], ["Si", 0.5, 0.5, 0.2231], ["Si", 0.6667, 0.8333, 0.2231], ["Si", 0.5, 1.0, 0.2231], ["Si", 0.6667, 0.3333, 0.2231], ["Si", 0.8333, 0.6667, 0.2231], ["Si", 0.8333, 0.1667, 0.2231], ["C", 0.1667, 0.6667, 0.237], ["C", 0.3333, 0.0, 0.237], ["C", 0.1667, 0.1667, 0.237], ["C", 0.3333, 0.5, 0.237], ["C", 0.5, 0.8333, 0.237], ["C", 0.5, 0.3333, 0.237], ["C", 0.6667, 0.6667, 0.237], ["C", 0.8333, 0.0, 0.237], ["C", 0.6667, 0.1667, 0.237], ["C", 0.8333, 0.5, 0.237], ["C", 0.0, 0.8333, 0.237], ["C", 0.0, 0.3333, 0.237], ["H", 0.1667, 0.6667, 0.2607], ["H", 0.3333, 0.0, 0.2607], ["H", 0.1667, 0.1667, 0.2607], ["H", 0.3333, 0.5, 0.2607], ["H", 0.5, 0.8333, 0.2607], ["H", 0.5, 0.3333, 0.2607], ["H", 0.6667, 0.6667, 0.2607], ["H", 0.8333, 0.0, 0.2607], ["H", 0.6667, 0.1667, 0.2607], ["H", 0.8333, 0.5, 0.2607], ["H", 0.0, 0.8333, 0.2607], ["H", 0.0, 0.3333, 0.2607], ["Al", 0.7841, 0.2679, 0.6763], ["O", 0.9895, 0.6595, 0.9036], ["Al", 0.24, 0.0227, 0.8239], ["O", 0.906, 0.7439, 0.7904], ["Al", 0.8309, 0.8593, 0.6572], ["O", 0.3223, 0.623, 0.7479], ["O", 0.5299, 0.2672, 0.7024], ["Al", 0.1878, 0.1822, 0.7617], ["O", 0.5264, 0.0249, 0.9633], ["O", 0.2033, 0.7915, 0.742], ["O", 0.6321, 0.0987, 0.6915], ["O", 0.3622, 0.8469, 0.795], ["Al", 0.0028, 0.497, 0.8932], ["Al", 0.9149, 0.3303, 0.9396], ["Al", 0.922, 0.2883, 0.7386], ["Al", 0.5041, 0.1689, 0.9491], ["Al", 0.6606, 0.3365, 0.8953], ["O", 0.1548, 0.4675, 0.8074], ["Al", 0.0006, 0.9627, 0.711], ["O", 0.7726, 0.9859, 0.8555], ["O", 0.317, 0.028, 0.6898], ["O", 0.1075, 0.8538, 0.8328], ["P", 0.4995, 0.4675, 0.7891], ["O", 0.3895, 0.3663, 0.6848], ["O", 0.6804, 0.8524, 0.965], ["O", 0.249, 0.7236, 0.9154], ["O", 0.4866, 0.974, 0.6434], ["P", 0.0179, 0.4354, 0.8245], ["O", 0.0252, 0.0195, 0.9638], ["O", 0.5187, 0.7169, 0.6926], ["O", 0.8213, 0.6518, 0.9641], ["O", 0.0412, 0.9979, 0.7482], ["Al", 0.5623, 0.2772, 0.743], ["O", 0.7283, 0.7828, 0.7479], ["Al", 0.33, 0.1972, 0.7045], ["O", 0.5123, 0.5023, 0.6423], ["O", 0.8212, 0.1931, 0.6439], ["O", 0.8251, 0.9037, 0.6942], ["Al", 0.9899, 0.9336, 0.7852], ["O", 0.3424, 0.7986, 0.6884], ["Al", 0.4864, 0.8198, 0.6628], ["O", 0.1698, 0.9732, 0.9133], ["O", 0.7976, 0.0345, 0.9102], ["Al", 0.1834, 0.1048, 0.8861], ["O", 0.0525, 0.6184, 0.6989], ["O", 0.5123, 0.4969, 0.9639], ["O", 0.7806, 0.4415, 0.6784], ["O", 0.9765, 0.4744, 0.9642], ["O", 0.6355, 0.313, 0.8587], ["O", 0.07, 0.4003, 0.9156], ["Al", 0.6381, 0.0861, 0.7324], ["Al", 0.0678, 0.4792, 0.6808], ["O", 0.2945, 0.1499, 0.8556], ["Al", 0.0426, 0.6296, 0.7403], ["O", 0.162, 0.8334, 0.9625], ["O", 0.1624, 0.0828, 0.7964], ["O", 0.5921, 0.269, 0.6453], ["Al", 0.9561, 0.6878, 0.8243], ["Al", 0.8117, 0.0773, 0.8208], ["O", 0.5439, 0.8915, 0.7446], ["O", 0.7416, 0.2876, 0.7375], ["O", 0.992, 0.0124, 0.6414], ["O", 0.8599, 0.9798, 0.7952], ["Al", 0.7568, 0.6442, 0.7657], ["Al", 0.6743, 0.9733, 0.9407], ["P", 0.8441, 0.9734, 0.884], ["O", 0.9573, 0.5277, 0.8117], ["O", 0.0117, 0.8199, 0.6939], ["Al", 0.3547, 0.8008, 0.7592], ["O", 0.1761, 0.3366, 0.964], ["Al", 0.4969, 0.0239, 0.7937], ["O", 0.0299, 0.4928, 0.6443], ["Al", 0.2216, 0.3902, 0.9273], ["Al", 0.5905, 0.4236, 0.6767], ["O", 0.5977, 0.4383, 0.7649], ["Al", 0.7159, 0.9383, 0.7669], ["Al", 0.4797, 0.2537, 0.8407], ["O", 0.3009, 0.1512, 0.6411], ["O", 0.3449, 0.2166, 0.7428], ["Al", 0.1353, 0.7964, 0.9246], ["O", 0.8313, 0.707, 0.6432], ["O", 0.2396, 0.5059, 0.6894], ["O", 0.8336, 0.6273, 0.8524], ["O", 0.3415, 0.1565, 0.9648], ["O", 0.8202, 0.165, 0.9613], ["O", 0.3623, 0.5665, 0.9179], ["O", 0.5141, 0.1966, 0.9129], ["Al", 0.6765, 0.7475, 0.7106], ["O", 0.9109, 0.2697, 0.8231], ["O", 0.6608, 0.0259, 0.7982], ["Al", 0.1892, 0.8326, 0.6846], ["O", 0.1656, 0.8221, 0.6449], ["O", 0.3488, 0.4214, 0.7773], ["O", 0.8707, 0.6186, 0.7383], ["O", 0.6072, 0.6273, 0.7925], ["O", 0.3699, 0.6542, 0.6415], ["O", 0.9427, 0.3153, 0.6978], ["Al", 0.1565, 0.1603, 0.6569], ["Al", 0.8288, 0.6641, 0.8882], ["O", 0.6504, 0.3383, 0.9644], ["O", 0.3451, 0.6868, 0.9631], ["O", 0.8056, 0.0925, 0.7428], ["O", 0.5095, 0.1029, 0.7579], ["O", 0.4819, 0.3829, 0.817], ["O", 0.6902, 0.601, 0.6963], ["O", 0.227, 0.2343, 0.9154], ["O", 0.0962, 0.2797, 0.7542], ["O", 0.0531, 0.4796, 0.8575], ["O", 0.6651, 0.8473, 0.6427], ["Al", 0.1932, 0.4602, 0.7686], ["O", 0.5148, 0.8401, 0.9211], ["Al", 0.3486, 0.663, 0.7101], ["Al", 0.3506, 0.4807, 0.6626], ["Al", 0.4886, 0.1071, 0.672], ["O", 0.4299, 0.1042, 0.8175], ["O", 0.688, 0.5124, 0.9091], ["P", 0.3727, 0.7072, 0.9289], ["Al", 0.1799, 0.0935, 0.9428], ["Al", 0.6681, 0.5137, 0.9476], ["O", 0.1352, 0.1272, 0.6946], ["Al", 0.8716, 0.6159, 0.697], ["O", 0.0078, 0.0654, 0.8781], ["O", 0.1878, 0.3311, 0.6421], ["O", 0.8283, 0.3598, 0.9085], ["O", 0.0359, 0.4716, 0.7529], ["O", 0.8088, 0.8195, 0.8924]]}, "definitions": "The barrier for holes is the channel's valence edge less the insulator's, and that for electrons is the insulator's conduction edge less the channel's. By our own rule, the glass's valence edge passes over one filled level for every 20 anions, which in oxides usually puts it 0.2 to 0.7 eV under the highest, and with nitrogen can put it further. Its conduction edge passes over up to as many empty levels that are spread over fewer than ten atoms.", "run_times": ["r²SCAN and HSE06 on the channel's crystal (8 atoms): 8 s on 16 vCPUs (Intel Xeon).", "melt, quench and vibrations of the glass with PET-MAD, 6 runs (125 atoms): 2,635 to 2,903 s each on 4 vCPUs (AMD EPYC).", "r²SCAN relaxation of the glass in the DFT code, 6 runs (125 atoms): 137 to 441 s each on 16 vCPUs (AMD EPYC, Intel Xeon).", "levels of the glass in the DFT code, once with HSE06 and twice with dielectric-dependent PBE0, 6 runs (125 atoms): 183 to 365 s each on 16 vCPUs (AMD EPYC, Intel Xeon).", "melt and quench of the insulator on the channel with PET-MAD, 10 runs (294 atoms): 585 to 1,849 s each on 16 vCPUs (AMD EPYC, Intel Xeon).", "r²SCAN relaxation of the stack in the DFT code, 10 runs (390 atoms): 152 to 648 s each on 16 vCPUs (Intel Xeon)."]}